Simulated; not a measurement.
{"formula": "FeBO3", "space_group": "R-3c", "property": "the optical frequencies, with the atoms that move in each", "method": {"name": "lattice dynamics at Γ, starting from the crystal as relaxed in optB86b-vdW", "program": "VASP 6.6.1", "run_in": "optB86b-vdW", "as_run": ["VASP calculated the vibrations at Γ from displacements in optB86b-vdW, for the relaxed crystal, in its magnetic order."], "in_general": "The harmonic frequencies at the zone centre of the primitive cell are calculated in the ground state's own method and magnetic order, for a metal or an insulator. They leave out the longitudinal shift, anharmonicity and the rest of the zone, so they can't show that a crystal is stable. Against 15 or more crystals' measurements, r²SCAN's and HSE06's highest frequency was typically 2 or 3% off, more if soft. Our DFT code gives the force constants, or VASP the forces on displaced atoms, from which our own scripts take them. The scripts impose the crystal's symmetry and the acoustic sum rule, and find the modes."}, "notes": ["VASP calculated the vibrations at Γ from displacements in optB86b-vdW, for the relaxed crystal, in its magnetic order."], "values": {"lowest_optical_vibration_at_Γ_in_cm⁻¹": 201, "highest_vibration_at_Γ_without_the_longitudinal_shift_in_cm⁻¹": 1157}, "structure": {"cell": {"a": 4.64, "c": 14.416}, "sites": [["Fe", "6b", 0, 0, 0], ["B", "6a", 0, 0, 0.25], ["O", "18e", 0.2986, 0, 0.25]], "relaxed_in": "optB86b-vdW", "starting_structure": "a measured one from the Crystallography Open Database"}, "notes_on_the_results": {"notes": ["Optical vibrations at Γ in cm⁻¹, each with the element that has the largest share of its kinetic energy: 201 (×2, 73% Fe), 203 (47% O), 245 (×2, 53% Fe), 254 (×2, 86% O), 300 (100% Fe), 318 (×2, 71% O), 350 (79% O), 360 (×2, 99% O), 377 (88% O), 438 (81% O), 593 (×2, 91% O), 609 (×2, 89% O), 639 (77% B), 677 (60% B), 892 (100% O), 898 (100% O), 1144 (×2, 74% B), 1157 (×2, 75% B). In a polar crystal these are the transverse frequencies.", "Each element's frequency in cm⁻¹, if one of its atoms moved in every primitive cell, all in step, with the other atoms held, as a root mean square over sites and directions: Fe 226, B 894 and O 552. The root mean square of all the frequencies at Γ, with the three acoustic ones as zero, is 594 cm⁻¹."]}, "run_times": {"this_calculation": ["VASP, optB86b-vdW forces in one displaced cell for Γ phonons, 5 runs (10 atoms, 448 k-points, spin-polarised): 4.6 to 8.1 min each on 16 vCPUs, summing to 31 min."]}}